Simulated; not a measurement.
{"formula": "Sc3Zr3In2", "space_group": "Pmmm", "property": "plasma frequency and Fermi velocity", "method": {"name": "r²SCAN", "program": "The DFT code and BoltzTraP2 26.3.1", "known_error": "In our tests on 28 metals, its plasma frequencies missed the measured ones by 13% in the median and were mostly too high, most of all in the magnets Fe and FeSn, at 1.7 and 2.6 times the measured."}, "notes": ["BoltzTraP2 interpolated the bands from 726 irreducible k-points. The sums over the Fermi surface are at 300 K, without spin–orbit coupling. The plasma frequency is Drude's, unscreened. All electrons are taken to have one mean free path λ, which isn't calculated. Correlations that make electrons heavier are left out.", "These are the figures of the magnetic order that is given, and can change much with that order.", "The remaining notes are on the crystal's structure and ground state.", "r²SCAN can give a metal moments that are too large, or that the real one lacks, and can choose the wrong order."], "caution": "The crystal's structure or ground state is in some doubt; see the notes after the results.", "values": {"plasma_frequency_eV": 2.16, "rms_fermi_velocity_1e5_m_per_s": 2.38, "resistivity_times_mean_free_path_1e-16_ohm_m2": 27.5, "lowest_plasma_frequency_eV": 1.69, "highest_plasma_frequency_eV": 2.41, "resistivity_times_mean_free_path_along_best_axis_1e-16_ohm_m2": 21.9, "resistivity_times_mean_free_path_along_worst_axis_1e-16_ohm_m2": 47.8}, "structure": {"cell": {"a": 4.492, "b": 4.458, "c": 9.064}, "sites": [["Sc", "1a", 0, 0, 0], ["Sc", "2r", 0, 0.5, 0.2537], ["Zr", "1c", 0, 0, 0.5], ["Zr", "1f", 0.5, 0.5, 0], ["Zr", "1h", 0.5, 0.5, 0.5], ["In", "2s", 0.5, 0, 0.2493]], "relaxed_in": "r²SCAN", "starting_structure": "a calculated one from the Alexandria database"}, "ground_state": {"method": "r²SCAN", "program": "dft", "energy_above_hull_meV_per_atom": 44, "magnetic_order": "antiferromagnetic"}, "notes_on_the_results": {"notes": ["The plasma frequency is 2.41 eV along a, 2.31 along b and 1.69 along c, with a root mean square of 2.16. On their own k-mesh, these sums have 0.72 states per eV and atom at the Fermi level.", "The resistivity times λ is 21.9 × 10⁻¹⁶ Ω m² along a, 23.6 along b and 47.8 along c, with a harmonic mean of 27.5.", "The remaining notes are on the crystal's structure and ground state.", "In its magnetic order, a distortion shifts atoms by up to 0.01 Å, which is averaged out in the structure that is given."]}, "run_times": {"this_property": ["r²SCAN single point with band energies, 8 runs (16 atoms, 252 k-points, spin-polarised): from 68 s (bands at 55 k-points) to 3.2 min (bands at 320 k-points) on 16 vCPUs (AMD EPYC), summing to 17 min.", "BoltzTraP2, band interpolation and Boltzmann transport, 4 runs (16 atoms): from 4 s (22 bands, 55 irreducible k-points) to 6 s (24 bands, 726 irreducible k-points) on 4 vCPUs (AMD EPYC), summing to 18 s.", "Together these used 4.5 vCPU-hours."]}}